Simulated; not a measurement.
{"material": "P4/mmm FeNi(001) on Pnma FeB(001)", "family": "joints between two conductors", "design": {"substrate": "FeB", "film": "FeNi", "fit": 1}, "method": "One abrupt interface between two stoichiometric slabs in vacuum, at 0 K, with the film strained to the substrate. Indices are on the axes of each space group's standard setting. Each crystal was relaxed beforehand in r²SCAN+rVV10 in VASP. The learned potential PET-MAD ranked its faces and endings, and with D3 chose the arrangement, and but for magnetic metals and some other magnets set the film's thinning and inner displacements and each slab's far face, which DFT holds as they are. r²SCAN+rVV10 in our DFT code (PAW, 480 eV, dipole correction) relaxed up to 6 Å on each side of the interface, and the same atoms of each slab alone, for up to three pairs of endings. The values are those of the pair with the highest work of separation less the cost of its two cuts, which is the potential's less what the bare slabs gain in DFT.", "check_against_measurements": {"summary": "The works were compared with published values for 30 pairs. The 6 pairs of solid elements, whose values rest on estimated surface energies, were 0.27 J/m² off (root mean square), but the 24 of a metal on a carbide, nitride or boride, mostly measured as liquid drops and then raised by 28% (the median by which the solid metals' calculated surface energies exceed their liquids' measured surface tensions), were 1.3 J/m² too high on average, and their differences hardly beat predicting none (1.15 against 1.26 J/m²). The work functions of 41 faces, nearly all of elements, were 0.31 eV off, and 0.11 eV too low on average. Works between other compounds, and the distance, are unchecked. About a fifth of the library was added after this comparison: most of its magnets, ordered alloys and semimetals, every crystal of over 24 atoms, and those with Pr, Nd or a noble gas.", "properties": {"work of separation": {"bar": "missed, with an error in a change of 1.18 J/m², against a bar of 0.45 and 1.44 for predicting no change", "least_change_taken_as_resolved": "1.45 J/m²"}, "contact potential": {"bar": "missed, with an error in a change of 0.41 eV, against a bar of 0.30 and 0.82 for predicting no change", "least_change_taken_as_resolved": "0.45 eV"}}}, "warnings": ["r²SCAN often makes a magnetic metal's moments too large, as it may FeB's.", "r²SCAN often makes a magnetic metal's moments too large, as it may FeNi's.", "Only one relative direction of the two magnets' spins was tried, with their net moments parallel.", "Nothing tests how far the two crystals would react in time, or whether this interface could be grown. Other faces, endings or oxygen contents can give very different values."], "substrate": {"formula": "FeB", "space_group": "Pnma", "lattice_lengths_A": [5.477, 2.916, 4.067], "face": "(001)", "cells_in_the_ending": 1, "outer_planes_before_relaxing": "FeB, FeB at 1.1 Å, FeB at 2.0 Å", "on_the_relaxed_bare_face": "each element's outermost atom lies at a depth of 0.0 Å for Fe and 0.0 Å for B", "bare_work_function_eV": 4.71}, "film": {"formula": "FeNi", "space_group": "P4/mmm", "lattice_lengths_A": [2.498, 2.498, 3.536], "face": "(001)", "cells_in_the_ending": 1, "outer_planes_before_relaxing": "Fe, Ni at 1.8 Å", "on_the_relaxed_bare_face": "each element's outermost atom lies at a depth of 0.0 Å for Fe and 1.7 Å for Ni", "note": "The lattice lengths are the unstrained crystal's, and the bare levels the strained film's.", "bare_work_function_eV": 4.79}, "fit": "5 cells of FeNi(001) on 2 of FeB(001), with [2-10] along [100], in 31.9 Å² and 88 atoms; the film is strained by +4.4% and −1.9% in the plane and −1.4% along its normal", "values": {"work_of_separation_J_per_m2": 4.9, "shortest_distance_across_A": 2.08, "contact_potential_eV": 0.07}, "standard_errors": {}, "definitions": {"work_of_separation_J_per_m2": "The energy to part the interface into two relaxed slabs, with the film still strained.", "shortest_distance_across_A": "The shortest distance between an atom of the substrate and one of the film.", "contact_potential_eV": "The film's work function less the substrate's, on the bare faces that join."}, "search": ["the learned potential PET-MAD, with D3's dispersion, relaxed 32 placings of 4 pairs of endings, and has a work of separation of 6.41 J/m² for this one", "FeB ends, before relaxing and in one cell of its face, in FeB, FeB at 1.1 Å, FeB at 2.0 Å", "FeNi ends, before relaxing and in one cell of its face, in Fe, Ni at 1.8 Å", "the potential has no spin, and was given Cr in place of Fe", "in the search, magnetic FeB kept its bulk's structure throughout", "in the search, magnetic FeNi kept its bulk's structure throughout"], "other_endings": ["in the same DFT with FeB ending in FeB, FeB at 1.0 Å, FeB at 2.0 Å, FeB at 3.0 Å, which ranks 0.33 J/m² behind: contact potential +0.11 eV and work of separation 4.68 J/m², with a bare work function of 4.67 eV for FeB and Fe–B nearest across (its joined cell's furthest atom, of Fe, moved 0.23 Å)"], "bonding": "shortest distance across 2.08 Å (Fe–B, the film's atom first); contacts within 1.17 times their covalent radii and 0.7 Å of both atoms' shortest: Fe–B 21.9 per nm² at 2.08–2.41 Å, Fe–Fe 25.0 per nm² at 2.27–2.75 Å", "magnetism": ["bulk FeB is ferromagnetic, with 2.2 µB on Fe and 2.0 µB for each formula unit, which came lowest from 10 collinear starts in VASP's r²SCAN before it was relaxed, by 5 meV for each magnetic atom; longer and non-collinear orders weren't tried, and the real crystal's may differ", "in our DFT code's spheres, which differ from VASP's, its magnetic atoms nearest the interface have 2.0 to 2.3 µB on Fe, against 2.1 to 2.4 µB on Fe at the bare face; inside the slab they have 2.1 µB on Fe", "bulk FeNi is ferromagnetic, with 2.9 µB on Fe and 0.7 µB on Ni and 3.5 µB for each formula unit, which came lowest from 10 collinear starts in VASP's r²SCAN before it was relaxed, by 135 meV for each magnetic atom; longer and non-collinear orders weren't tried, and the real crystal's may differ", "in our DFT code's spheres, which differ from VASP's, its magnetic atoms nearest the interface have 2.6 to 3.1 µB on Fe, against 3.1 µB on Fe at the bare face; inside the slab they have 3.0 µB on Fe and 0.8 µB on Ni", "with spins started as in the bulk, the joined cell has 120.9 µB, and its parts 123.4"], "moments_of_the_structures_atoms_bohr_magnetons": [-0.2, 2.6, 2.22, -0.06, -0.05, 2.19, 2.11, -0.06, -0.05, 2.09, 2.08, -0.05, -0.05, 2.08, 2.07, -0.05, -0.05, 1.93, 2.01, -0.06, -0.06, 2.26, 1.96, -0.18, -0.2, 2.59, 2.23, -0.06, -0.05, 2.19, 2.11, -0.06, -0.05, 2.08, 2.09, -0.05, -0.05, 2.07, 2.08, -0.05, -0.05, 1.94, 2.28, -0.05, -0.06, 2.27, 2.05, -0.18, 0.81, 2.98, 0.78, 2.95, 0.8, 2.93, 0.83, 3.08, 0.81, 2.98, 0.78, 2.96, 0.79, 2.94, 0.82, 2.89, 0.81, 2.98, 0.78, 2.95, 0.81, 2.96, 0.8, 2.61, 0.81, 2.98, 0.78, 2.95, 0.81, 2.96, 0.82, 2.7, 0.81, 2.98, 0.78, 2.96, 0.78, 2.96, 0.82, 2.57], "structure": {"cell_A": [[0.0, 5.477, 0.0], [-5.831, 0.0, 0.0], [0.0, 0.0, 38.4]], "symbols": "B Fe Fe B B Fe Fe B B Fe Fe B B Fe Fe B B Fe Fe B B Fe Fe B B Fe Fe B B Fe Fe B B Fe Fe B B Fe Fe B B Fe Fe B B Fe Fe B Ni Fe Ni Fe Ni Fe Ni Fe Ni Fe Ni Fe Ni Fe Ni Fe Ni Fe Ni Fe Ni Fe Ni Fe Ni Fe Ni Fe Ni Fe Ni Fe Ni Fe Ni Fe Ni Fe Ni Fe", "substrate_atoms": 48, "positions_from_the_learned_potential_A": [[-2.19, 2.54, 6.6], [-0.73, 0.98, 6.62], [-0.73, 3.72, 7.69], [-2.19, 5.28, 7.71], [-0.73, 0.2, 8.64], [-2.19, 1.76, 8.66], [-2.19, 4.5, 9.72], [-0.73, 2.93, 9.74], [-2.19, 2.54, 10.67], [-0.73, 0.98, 10.69], [-0.73, 3.72, 11.76], [-2.19, 5.28, 11.77], [-0.73, 0.2, 12.71], [-2.19, 1.76, 12.72], [-2.19, 4.5, 13.79], [-0.73, 2.93, 13.81], [-2.19, 2.54, 14.74], [-0.73, 0.98, 14.76], [-0.73, 3.72, 15.82], [-2.19, 5.28, 15.84], [-0.73, 0.2, 16.77], [-2.19, 1.76, 16.79], [-2.19, 4.5, 17.86], [-0.73, 2.93, 17.88], [-5.1, 2.54, 6.6], [-3.64, 0.98, 6.62], [-3.64, 3.72, 7.69], [-5.1, 5.28, 7.71], [-3.64, 0.2, 8.64], [-5.1, 1.76, 8.66], [-5.1, 4.5, 9.72], [-3.64, 2.93, 9.74], [-5.1, 2.54, 10.67], [-3.64, 0.98, 10.69], [-3.64, 3.72, 11.76], [-5.1, 5.28, 11.77], [-3.64, 0.2, 12.71], [-5.1, 1.76, 12.72], [-5.1, 4.5, 13.79], [-3.64, 2.93, 13.81], [-5.1, 2.54, 14.74], [-3.64, 0.98, 14.76], [-3.64, 3.72, 15.82], [-5.1, 5.28, 15.84], [-3.64, 0.2, 16.77], [-5.1, 1.76, 16.79], [-5.1, 4.5, 17.86], [-3.64, 2.93, 17.88], [-2.8, 0.83, 31.8], [-1.05, 0.28, 30.05], [-2.8, 0.83, 28.31], [-1.05, 0.28, 26.56], [-2.8, 0.83, 24.82], [-1.05, 0.28, 23.08], [-2.8, 0.83, 21.33], [-1.05, 0.28, 19.59], [-0.46, 1.92, 31.8], [-4.54, 1.38, 30.05], [-0.46, 1.92, 28.31], [-4.54, 1.38, 26.56], [-0.46, 1.92, 24.82], [-4.54, 1.38, 23.08], [-0.46, 1.92, 21.33], [-4.54, 1.38, 19.59], [-1.63, 4.12, 31.8], [-5.71, 3.57, 30.05], [-1.63, 4.12, 28.31], [-5.71, 3.57, 26.56], [-1.63, 4.12, 24.82], [-5.71, 3.57, 23.08], [-1.63, 4.12, 21.33], [-5.71, 3.57, 19.59], [-5.13, 5.21, 31.8], [-3.38, 4.66, 30.05], [-5.13, 5.21, 28.31], [-3.38, 4.66, 26.56], [-5.13, 5.21, 24.82], [-3.38, 4.66, 23.08], [-5.13, 5.21, 21.33], [-3.38, 4.66, 19.59], [-3.96, 3.02, 31.8], [-2.21, 2.47, 30.05], [-3.96, 3.02, 28.31], [-2.21, 2.47, 26.56], [-3.96, 3.02, 24.82], [-2.21, 2.47, 23.08], [-3.96, 3.02, 21.33], [-2.21, 2.47, 19.59]], "relaxed_positions_A": [[-2.19, 2.54, 6.6], [-0.73, 0.98, 6.62], [-0.73, 3.72, 7.69], [-2.19, 5.28, 7.71], [-0.73, 0.2, 8.64], [-2.19, 1.76, 8.66], [-2.19, 4.5, 9.72], [-0.73, 2.93, 9.74], [-2.19, 2.54, 10.67], [-0.73, 0.98, 10.69], [-0.73, 3.72, 11.76], [-2.19, 5.28, 11.77], [-0.73, 0.2, 12.71], [-2.19, 1.76, 12.72], [-2.19, 4.5, 13.78], [-0.73, 2.93, 13.79], [-2.18, 2.55, 14.73], [-0.72, 0.99, 14.76], [-0.72, 3.72, 15.77], [-2.18, 5.32, 15.8], [-0.73, 0.19, 16.78], [-2.19, 1.79, 16.85], [-2.22, 4.44, 17.67], [-0.73, 3.03, 17.78], [-5.1, 2.54, 6.6], [-3.64, 0.98, 6.62], [-3.64, 3.72, 7.69], [-5.1, 5.28, 7.71], [-3.64, 0.2, 8.64], [-5.1, 1.76, 8.66], [-5.1, 4.5, 9.72], [-3.64, 2.93, 9.74], [-5.1, 2.54, 10.67], [-3.64, 0.98, 10.69], [-3.64, 3.72, 11.76], [-5.1, 5.28, 11.77], [-3.64, 0.2, 12.71], [-5.1, 1.76, 12.72], [-5.1, 4.5, 13.78], [-3.65, 2.93, 13.8], [-5.11, 2.55, 14.73], [-3.65, 1.01, 14.77], [-3.65, 3.68, 15.8], [-5.1, 5.33, 15.82], [-3.63, 0.23, 16.75], [-5.13, 1.79, 16.91], [-5.03, 4.47, 17.7], [-3.63, 2.9, 18.06], [-2.49, 0.39, 31.64], [-0.74, -0.16, 29.9], [-2.49, 0.39, 28.15], [-0.74, -0.16, 26.41], [-2.49, 0.39, 24.67], [-0.76, -0.16, 22.93], [-2.46, 0.45, 21.12], [-0.76, -0.07, 19.35], [-0.16, 1.48, 31.64], [-4.24, 0.93, 29.9], [-0.16, 1.48, 28.15], [-4.24, 0.93, 26.41], [-0.16, 1.48, 24.67], [-4.24, 0.91, 22.94], [-0.15, 1.46, 21.16], [-3.95, 0.93, 19.04], [-1.32, 3.67, 31.64], [-5.4, 3.12, 29.9], [-1.32, 3.67, 28.15], [-5.4, 3.12, 26.41], [-1.32, 3.67, 24.67], [-5.39, 3.13, 22.91], [-1.29, 3.69, 21.16], [-5.37, 2.97, 19.49], [-4.82, 4.77, 31.64], [-3.07, 4.22, 29.9], [-4.82, 4.77, 28.15], [-3.07, 4.22, 26.41], [-4.82, 4.77, 24.67], [-3.07, 4.22, 22.88], [-4.87, 4.8, 21.16], [-3.18, 4.19, 19.72], [-3.66, 2.58, 31.64], [-1.91, 2.03, 29.9], [-3.66, 2.58, 28.15], [-1.91, 2.03, 26.41], [-3.66, 2.58, 24.67], [-1.88, 2.04, 22.92], [-3.67, 2.49, 21.22], [-1.87, 2.19, 19.31]], "largest_force_eV_per_A": 0.027}, "run_times": ["structure search with the learned potential PET-MAD and D3 (88 atoms): 118 s on 16 vCPUs (Intel Xeon).", "r²SCAN+rVV10 relaxation of a slab in our DFT code, 6 runs (40 to 88 atoms): 169 to 2,224 s each on 16 vCPUs (Intel Xeon).", "r²SCAN+rVV10 single point of a slab in our DFT code, 5 runs (40 to 88 atoms): 148 to 775 s each on 16 vCPUs (Intel Xeon)."]}